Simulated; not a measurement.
{"material": "Pbam PbZrO₃(001), distorted by relaxation, on Fm-3m Pd(100)", "what": "A dielectric film's permittivity, and the inverse capacitance of its ideal interface, calculated in r²SCAN+rVV10", "check_against_measurements": "The interface capacitance from this method failed its check against measurements, so it is only an ideal, abrupt interface's and shouldn't be taken for a real device's. On six measured capacitors it did worse than guessing, being about 60 m²/F too low for two of amorphous Al₂O₃, for which sapphire stood in, and from 7 too low to 9 too high for the others. The permittivities were far better than guessing, but also missed the bars that were set beforehand: the static one through a few crystals with soft modes, and the electronic one narrowly.", "cell": {"method": "Both lattices are from r²SCAN+rVV10 in VASP, and the electrode is strained to fit the film. This is the pair's smallest fit, whose faces needn't be those that would grow. The learned potential PET-MAD, with D3's dispersion, relaxed 30 placings and chose the endings and how the two lie. r²SCAN+rVV10 in our DFT code then relaxed the stack to 0.01 eV/Å, within any symmetry that it nearly had, and with the electrode's last 3 Å held where that potential left it. The DFT runs have no spin. It wasn't searched for unstable modes, and nothing tests whether the two would react.", "film": {"bulk_lattice_lengths_A": [5.88, 11.804, 8.193], "atoms": 120, "thickness_between_outer_atoms_A": 23.0, "plane_at_the_interface_before_relaxing": "4 Zr and 4 O"}, "electrode": {"bulk_lattice_lengths_A": [3.897, 3.897, 3.897], "atoms": 50, "thickness_between_outer_atoms_A": 8.4, "plane_at_the_interface_before_relaxing": "10 Pd", "strain_in_the_plane": "−4.2% and −4.6%"}, "shortest_distance_across": "2.12 Å, from the electrode's Pd to the film's O"}, "warnings": ["Some of these results are doubtful; see the notes after them."], "definitions": "The permittivity is along the film's normal. For a film of thickness t, 1/C per area is t/(ε ε₀) plus this one interface's inverse capacitance, and a capacitor's other interface adds its own. t counts from where the film would begin if all its atoms had the density of its middle, and each Å by which that plane is moved into the film adds 11.29/ε m²/F. A negative value only means that the film acts thinner than t. The added oxide thickness is the same quantity in Å of SiO₂. The electrode's imperfect screening is included. A small part of that, the Fermi level's rise within its bands, was worked out from its levels outside the program. Here t counts from 0.98 Å above the electrode's highest atom. Our DFT code's own output counts t from the input's dielectric_boundary, midway between the two sides, and lacks that small part, so it prints another value.", "with_relaxed_ions": {"method": "r²SCAN+rVV10, on 5×2 k-points with 0.15 eV of Gaussian smearing. A charged sheet over the film draws in 3×10¹² electrons per cm², and the values come from a straight line through the potential's change in the film. The ions relax in its field, at 0 K, with the film free along its normal and in shear but clamped in its plane. Constant forces cancel those that the first relaxation left.", "program": "Our DFT code (PAW, 500 eV)", "known_error": "The permittivity was a median of 4% from measurements at room temperature, on 39 crystals, but four of the five measured above 30 came out 18 to 110% too high. The inverse capacitance failed its check, and in trials on about 40 stacks a thicker film, a tighter relaxation or an electrode's finer k-mesh moved it by up to 0.8 m²/F, but for one that then fell into another structure.", "warnings": ["Some of these results are doubtful; see the notes after them."], "errors_from_the_lines_bend_and_any_leak_alone": {"permittivity": 30.0, "inverse_capacitance_m2_per_F": 0.5}, "static_permittivity": 91.5, "inverse_interface_capacitance_m2_per_F": 0.3, "added_oxide_thickness_A": 0.1, "notes_on_the_results": {"warnings": ["The gate stack's results may be inaccurate because the permittivity varies by 32.8% near the middle of the film. Use a thicker film of one material.", "So high a permittivity rests on a soft mode, and is very sensitive to the lattice and the temperature."]}}, "with_frozen_ions": {"method": "r²SCAN+rVV10, on 5×2 k-points with 0.15 eV of Gaussian smearing. A charged sheet over the film draws in 3×10¹² electrons per cm², and the values come from a straight line through the potential's change in the film. The ions are frozen.", "program": "Our DFT code (PAW, 500 eV)", "known_error": "The permittivity was 5% too high on average, against 36 measured crystals. This inverse capacitance wasn't compared with measurements. A k-mesh twice as fine moved it by up to 0.3 m²/F on ten electrodes. VASP repeated it within 0.5 on five of the six stacks that had a value in both codes.", "errors_from_the_lines_bend_and_any_leak_alone": {"permittivity": 0.05, "inverse_capacitance_m2_per_F": 0.2}, "electronic_permittivity": 5.73, "inverse_interface_capacitance_m2_per_F": -0.9, "added_oxide_thickness_A": -0.3}, "bulk_crystal": {"method": "The dielectric response of the film's bulk crystal in r²SCAN+rVV10, along the film's normal, at 0 K and in a fixed cell", "program": "our DFT code", "known_error": "Against measurements, the electronic value was 5% too high on average (41 crystals). The static one was a median of 5% off (43), but up to 60% too high where a mode is soft, and over three times too high in rutile.", "warnings": ["Some of these results are doubtful; see the notes after them."], "pressure_at_this_lattice_GPa": -0.1, "static_permittivity": 89.1, "electronic_permittivity": 5.72, "notes_on_the_results": {"warnings": ["The static dielectric tensor may be off by 0.3% because a polar mode is soft. Rerun with .accuracy('high') and without any SCF tolerance, then compare the two tensors."]}}, "structure": {"about": "As relaxed above. The first 120 atoms are the film's.", "cell_in_the_plane_A": [[5.88, 0.0], [0.0, 11.804]], "symbols": "Pb Pb Pb Pb O O O O O O O O Zr Zr Zr Zr O O O O Pb Pb Pb Pb O O O O O O O O Zr Zr Zr Zr O O O O Pb Pb Pb Pb O O O O O O O O Zr Zr Zr Zr O O O O Pb Pb Pb Pb O O O O O O O O Zr Zr Zr Zr O O O O Pb Pb Pb Pb O O O O O O O O Zr Zr Zr Zr O O O O Pb Pb Pb Pb O O O O O O O O Zr Zr Zr Zr O O O O Pd Pd Pd Pd Pd Pd Pd Pd Pd Pd Pd Pd Pd Pd Pd Pd Pd Pd Pd Pd Pd Pd Pd Pd Pd Pd Pd Pd Pd Pd Pd Pd Pd Pd Pd Pd Pd Pd Pd Pd Pd Pd Pd Pd Pd Pd Pd Pd Pd Pd", "positions_A": "0.84 1.59 39.40; 4.79 10.05 39.08; 3.78 4.31 39.40; 1.85 7.65 39.08; 1.24 9.85 39.12; 4.62 2.26 38.94; 4.18 7.85 39.12; 1.68 3.64 38.94; 0.32 0.32 37.52; 3.26 5.58 37.52; 0.30 6.12 37.29; 3.24 11.58 37.29; 4.51 7.28 37.17; 1.45 4.41 37.02; 4.39 1.49 37.02; 1.57 10.42 37.17; 5.49 9.18 37.03; 0.06 3.01 36.52; 3.00 2.88 36.52; 2.55 8.52 37.03; 1.28 1.57 35.00; 4.63 10.26 35.04; 4.22 4.33 35.00; 1.69 7.44 35.04; 1.18 10.50 35.10; 4.73 0.98 35.02; 4.12 7.20 35.10; 1.79 4.92 35.02; 0.12 2.90 33.33; 5.65 9.05 33.15; 2.71 8.65 33.15; 3.07 3.00 33.33; 1.44 4.45 32.99; 4.48 7.37 33.01; 1.54 10.33 33.01; 4.38 1.45 32.99; 0.07 5.97 32.83; 3.01 -0.07 32.83; 0.10 0.05 32.62; 3.04 5.84 32.62; 1.21 1.41 30.92; 4.73 10.28 30.97; 4.15 4.49 30.92; 1.79 7.42 30.97; 1.35 9.96 30.95; 4.59 1.84 30.95; 4.29 7.74 30.95; 1.65 4.05 30.95; 0.07 0.04 29.28; 3.01 5.86 29.28; 0.04 5.92 29.07; 2.98 -0.03 29.06; 4.48 7.37 28.90; 1.44 4.44 28.91; 4.38 1.45 28.91; 1.54 10.33 28.90; 5.68 9.02 28.69; 0.19 2.84 28.62; 3.13 3.06 28.62; 2.74 8.68 28.69; 1.24 1.53 26.87; 4.67 10.29 26.84; 4.18 4.36 26.87; 1.73 7.41 26.84; 1.18 10.63 26.85; 4.73 1.07 26.86; 4.13 7.07 26.84; 1.79 4.82 26.86; 0.16 2.85 25.13; 5.66 9.03 25.00; 2.72 8.67 25.00; 3.10 3.05 25.13; 1.45 4.42 24.82; 4.48 7.35 24.79; 1.54 10.34 24.79; 4.38 1.48 24.82; 0.07 5.95 24.65; 3.01 -0.05 24.64; 0.03 0.00 24.41; 2.97 5.89 24.42; 1.21 1.47 22.65; 4.70 10.37 22.85; 4.15 4.42 22.65; 1.76 7.32 22.85; 1.35 9.95 22.74; 4.55 1.84 22.78; 4.28 7.73 22.73; 1.62 4.06 22.78; -0.06 -0.06 21.09; 2.87 5.96 21.07; 5.79 5.79 20.85; 2.85 0.10 20.87; 4.46 7.37 20.71; 1.43 4.42 20.73; 4.37 1.47 20.73; 1.52 10.32 20.72; 5.83 8.87 20.34; 0.27 2.73 20.58; 3.22 3.17 20.58; 2.89 8.83 20.33; 1.33 1.48 18.61; 4.56 10.23 18.63; 4.25 4.42 18.60; 1.64 7.45 18.62; 1.23 10.82 18.67; 4.64 1.31 18.64; 4.19 6.90 18.65; 1.72 4.58 18.63; 0.29 2.66 16.65; 0.03 8.75 17.13; 2.96 8.94 17.13; 3.23 3.21 16.63; 1.45 4.43 16.62; 4.40 7.37 16.66; 1.46 10.32 16.70; 4.40 1.44 16.63; 5.60 5.65 16.53; 2.66 0.24 16.56; 5.57 11.50 16.45; 2.64 6.17 16.43; 3.87 9.06 6.00; 5.64 9.64 8.05; 3.87 9.06 10.12; 5.61 9.64 12.17; 3.85 9.05 14.28; 5.05 11.42 6.00; 0.93 0.20 8.05; 5.05 11.43 10.13; 0.90 0.24 12.21; 5.09 11.38 14.38; 1.52 10.24 6.00; 3.28 10.82 8.05; 1.52 10.25 10.14; 3.31 10.86 12.20; 1.52 10.20 14.07; 3.87 3.15 6.00; 5.64 3.74 8.05; 3.87 3.14 10.12; 5.59 3.71 12.19; 3.79 3.19 14.40; 0.34 1.97 6.00; 2.11 2.56 8.05; 0.34 1.97 10.13; 2.13 2.52 12.20; 0.34 2.04 14.41; 2.70 0.79 6.00; 4.46 1.38 8.05; 2.70 0.80 10.13; 4.46 1.38 12.32; 2.66 0.73 14.40; 5.05 5.51 6.00; 0.93 6.10 8.05; 5.04 5.51 10.12; 0.91 6.13 12.16; 5.08 5.52 14.39; 1.52 4.33 6.00; 3.28 4.92 8.05; 1.52 4.32 10.15; 3.32 4.94 12.19; 1.50 4.35 14.00; 0.34 7.87 6.00; 2.11 8.46 8.05; 0.34 7.88 10.12; 2.13 8.43 12.18; 0.33 7.91 14.28; 2.70 6.69 6.00; 4.46 7.28 8.05; 2.70 6.69 10.11; 4.45 7.27 12.25; 2.66 6.68 14.37"}, "notes_on_the_results": {"warnings": ["In the film's middle, bonds have changed by 0.05 Å rms and the spacing by −0.0%. So it is no longer quite the named crystal."]}, "run_times": ["structure search with the learned potential PET-MAD and D3 (170 atoms): 497 s on 16 vCPUs (AMD EPYC).", "r²SCAN+rVV10 relaxation of the stack in our DFT code (170 atoms): 659 s on 32 vCPUs (AMD EPYC).", "r²SCAN+rVV10 gating of the stack with frozen ions in our DFT code (170 atoms): 674 s on 32 vCPUs (AMD EPYC).", "r²SCAN+rVV10 gating of the stack with relaxed ions in our DFT code (170 atoms): 2,337 s on 60 vCPUs (AMD EPYC).", "r²SCAN+rVV10 dielectric response of the bulk crystal in our DFT code (40 atoms): 310 s on 32 vCPUs (AMD EPYC)."]}